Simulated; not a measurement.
{"formula": "La4CoO8", "space_group": "C2/c", "property": "magnetic ground state among collinear orders", "method": {"name": "r²SCAN+U (U = 2.3 eV on Co)", "program": "dft", "known_error": "On oxides and halides with a U in our tests, it told rightly whether a magnet has a net moment or is an antiferromagnet in 158 of 184, missed measured ordered moments by 0.3 μB on average, and gave an order to 10 of 11 that really have none. Its competing phases and elements may have used any of our builds. Put on one zero, their energies agreed within 0.13 meV per atom in nine of ten, but about one magnetic run in fifty ended in another state."}, "notes": ["The moments are spins alone, and a site's is that within a sphere whose radius is about 0.4 of its atom's shortest bond.", "A label such as O3 counts that element's sites, in the structure's order.", "In our tests on oxides, the gap in r²SCAN with a U missed measured ones by 0.5 eV on average, and was about as often too wide as too narrow."], "caution": "Some of these results are doubtful; see the notes after them.", "structure": {"cell": {"a": 7.537, "b": 7.539, "c": 13.313, "beta": 106.32}, "sites": [["La", "8f", 0.1869, 0.1243, 0.1159], ["La", "8f", 0.1939, 0.3868, 0.617], ["Co", "4e", 0, 0.3729, 0.25], ["O", "4e", 0, 0.1311, 0.25], ["O", "4e", 0, 0.6143, 0.25], ["O", "8f", 0.0727, 0.3713, 0.4094], ["O", "8f", 0.1209, 0.102, 0.9386], ["O", "8f", 0.2437, 0.3719, 0.2541]], "relaxed_in": "r²SCAN+U (U = 2.3 eV on Co)", "starting_structure": "a calculated one from the Alexandria database"}, "values": {"magnetic_order": "ferromagnetic", "kind_of_order_is_decided_in_this_method": false, "net_moment_μB_per_formula_unit": 1.0, "magnetisation_T": 0.064, "site_moments_μB": {"Co": 0.95, "O3": -0.06}, "list_of_orders_from_another_structure_or_filling": [{"order": "parallel spins", "energy_meV_per_magnetic_atom": 0}, {"order": "spins opposed in half of the Co–Co pairs at 5.30 Å and 1/4 at 6.92 Å", "energy_meV_per_magnetic_atom": 0.3}, {"order": "spins opposed in all of the Co–Co pairs at 5.30 Å and half at 6.92 Å", "energy_meV_per_magnetic_atom": 0.7}, {"order": "spins opposed in half of the Co–Co pairs at 5.30 Å and half at 6.92 Å", "energy_meV_per_magnetic_atom": 1.0}]}, "ground_state": {"method": "r²SCAN+U", "program": "dft", "energy_above_hull_meV_per_atom": 63}, "notes_on_the_results": {"notes": ["By their coarse meshes of k-points, the list's energies can be several meV off.", "The runs in the list of orders had another structure, spin state or filling of the orbitals than the ground state, so their energies don't measure the coupling of its spins.", "The crystal's relaxation began in space group I4_1/amd with 26 atoms in the primitive cell, and didn't keep that symmetry.", "The magnetic order is undecided, since the lowest states are too close to rank with confidence. One of them has opposed spins and no net moment, and the values are for another.", "This is the lowest state found from 12 collinear starts. The list's distances and energies, per Co, are from rougher runs with fewer k-points, on the structure to which parallel spins first relaxed. With the two compared states relaxed and with the full k-points, the best other state (spins opposed in all of the pairs at 5.30 Å and half at 6.92 Å) lies 0.4 meV per Co higher. The gap depends on the order: in r²SCAN+U and on the same k-points, another state, with opposed spins and no net moment, has a gap that is 0.14 eV wider. The list leaves out further states, from +1.3 up.", "Parallel spins gain 66 meV per Co by a distortion that changes the crystal's symmetry, to which an opposed order led, and the comparison allows for that.", "The electrons with a U may settle in several states, and this is the lowest that a search found in this cell."]}}